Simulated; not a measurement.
{"formula": "NaP15", "space_group": "P-1", "property": "point defect", "of": {"defect": "As on P's site", "site": ["P", "2i", 0.1073, 0.9133, 0.3515]}, "method": {"name": "HSE06 supercell at one k-point, with the atoms held where r²SCAN+rVV10 left them after a search in PBEsol, and corrected for its size", "program": "VASP 6.6.1, with our DFT code for the band gap and the permittivities, and pydefect 0.10.1 for the correction"}, "notes": ["An electron that might trap itself beside it wasn't sought. Only the nearest neighbours are listed, so longer bonds may be left out.", "The remaining notes are on the crystal's structure and ground state.", "The gap in r²SCAN+rVV10 is typically 20 to 30% too narrow, by our tests."], "caution": "Some of these results are doubtful; see the notes after them.", "values": {"host_band_gap_eV": 2.04, "stable_charges": [0], "further_charges_may_be_stable": true, "transition_levels": []}, "structure": {"cell": {"a": 6.965, "b": 9.101, "c": 11.546, "alpha": 92.58, "beta": 100.03, "gamma": 106.96}, "sites": [["Na", "2i", 0.2109, 0.2113, 0.4985], ["P", "2i", 0.0122, 0.3392, 0.9037], ["P", "2i", 0.0221, 0.4446, 0.3361], ["P", "2i", 0.0193, 0.9013, 0.1614], ["P", "2i", 0.1073, 0.9133, 0.3515], ["P", "2i", 0.1054, 0.758, 0.7959], ["P", "2i", 0.2147, 0.5945, 0.2312], ["P", "2i", 0.2582, 0.4796, 0.6703], ["P", "2i", 0.2859, 0.8635, 0.6662], ["P", "2i", 0.3074, 0.9883, 0.0942], ["P", "2i", 0.3119, 0.4533, 0.8631], ["P", "2i", 0.3382, 0.6885, 0.9326], ["P", "2i", 0.3487, 0.8082, 0.3556], ["P", "2i", 0.3765, 0.2377, 0.1354], ["P", "2i", 0.4656, 0.0804, 0.7726], ["P", "2i", 0.4937, 0.7152, 0.6716]], "relaxed_in": "r²SCAN+rVV10", "starting_structure": "a calculated one from the Materials Project"}, "ground_state": {"method": "r²SCAN+rVV10", "program": "our DFT code", "energy_above_hull_meV_per_atom": 0, "magnetic_order": "none"}, "notes_on_the_results": {"notes": ["Charges from +2 to −2 were calculated, in a supercell of 64 atoms whose images lie 9.7 Å apart. There, at one mean-value k-point, away from Γ, VASP relaxed 17 defect structures with PBEsol, and then, with r²SCAN+rVV10, the best at each charge that the defect held. A relaxation stops, often at its first step in the second functional, once it is predicted to gain under 4 meV more in the first or 8 meV in the second, and that gain is counted. One that runs out of steps may have up to 50 meV left. The size correction (after Kumagai and Oba) uses a static permittivity of 7.7 to 11.4 by axis. Of three sites it is on the one that is lowest at a charge of 0, by 0.03 and 0.12 eV in PBEsol. Its other charges were started only there, and on another site its levels may differ. Of the 15 sites that P has, only three were calculated.", "VASP then ran HSE06 on two of the defect's structures and on the perfect cell, with the atoms held. Those are the states that were stable in r²SCAN or might become so, and the hybrid hasn't tested any other charge. The valence-band top is the perfect cell's highest level, moved by r²SCAN's step from its k-point to the true top, and the gap of 2.0 eV is HSE06's by our DFT code.", "A carrier is widely spread in the hybrid. In so small a cell its exchange with itself and the size correction then make its level too deep, so that isn't settled.", "A charge of +1 isn't counted, since its last carriers are probably the band's own, which only so small a cell holds near the defect.", "As the Fermi level rises through the gap, the defect's charge seems to go from +1 to 0. (+1/0) isn't settled, and came out 0.04 eV above the valence-band top and 2.00 eV below the conduction-band bottom. No negative state was found to be stable in the gap.", "Counting from the valence-band top, the study from r²SCAN+rVV10's energies, in the same gap, has no level in the gap.", "At a charge of 0, it has 2 P at 2.29 Å, where P had 2 P at 2.16 Å. At a charge of +1, with one unpaired electron and 41% of the atoms' spin on one As, it has 2 P at 2.29 Å, where P had 2 P at 2.16 Å.", "At a charge of +1 a carrier has a wide orbital, which in so small a cell gains up to 0.10 eV too much by exchange with itself, so it may be bound that much less."], "on_the_method": {"known_error": "This sort of defect wasn't checked systematically, but donors' levels deeper than 0.1 eV were 0.3 eV from measured ones on average, and anion vacancies' 0.5 eV."}}, "run_times": {"this_property": ["Our DFT code, r²SCAN single point, 2 runs (32 atoms): 8 s (18 k-points) and 24 s (72 k-points) on 16 vCPUs (AMD EPYC).", "Our DFT code, r²SCAN single point with band energies, 3 runs (32 atoms, 18 k-points): from 15 s (bands at 30 k-points) to 31 s (bands at 96 k-points) on 16 vCPUs (AMD EPYC), summing to 71 s.", "Our DFT code, HSE06 single point with band energies (32 atoms, 18 k-points, bands at 5 k-points): 4.5 min on 32 vCPUs (Intel Xeon).", "Our DFT code, r²SCAN single point with band energies (32 atoms, 30 k-points, bands at 4 k-points): 16 s on 16 vCPUs (Intel Xeon).", "Our DFT code, r²SCAN DFPT Γ-point phonons, permittivity and Born charges with their ground state (32 atoms, 24 k-points, further k-points of its own for the field's response): 4.3 min on 16 vCPUs (Intel Xeon).", "pydefect, finite-size charge corrections, 15 runs: 2 to 3 s each on 4 vCPUs (AMD EPYC), summing to 39 s.", "Its runs, timed or not, include those on the perfect crystal, and the semilocal search for the defect's structures."]}}